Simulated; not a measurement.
{"formula": "GaHfTe", "space_group": "P4/nmm", "property": "electric field gradients and quadrupole couplings", "method": {"name": "r²SCAN", "program": "dft", "known_error": "In our tests on 74 crystals, 83 quadrupole couplings of various elements lay typically 10% from the measured ones, and within 25% four times in five, though small ones can be far off."}, "notes": ["The gradients are for atoms at rest. Vzz is the tensor's principal value of largest size. A coupling is the size of eQVzz/h, for the isotope's tabulated quadrupole moment Q (Stone, IAEA, INDC(NDS)-0833, 2021).", "Spin–orbit coupling is left out, which can move the gradients at and beside Hf and Te. In our tests it moved some heavy elements' by next to nothing, and Bi's in Bi₂Se₃ by over half."], "caution": "Some of these results are doubtful; see the notes after them.", "values": {"sites": {"Ga": {"Vzz_1e21_V_per_m2": -9.65, "asymmetry": 0.0, "Vzz_axis": "along c", "isotope": "69Ga", "quadrupole_coupling_size_MHz": 39.9, "highest_NQR_line_MHz": 19.9}, "Hf": {"Vzz_1e21_V_per_m2": -2.09, "asymmetry": 0.0, "isotope": "177Hf", "quadrupole_coupling_size_MHz": 171, "highest_NQR_line_MHz": 36.5}, "Te": {"Vzz_1e21_V_per_m2": 7.47, "asymmetry": 0.0}}}, "structure": {"origin_choice": 2, "cell": {"a": 3.838, "c": 8.732}, "sites": [["Ga", "2a", 0.75, 0.25, 0], ["Hf", "2c", 0.25, 0.25, 0.2526], ["Te", "2c", 0.25, 0.25, 0.6257]], "relaxed_in": "r²SCAN", "starting_structure": "a calculated one from the Alexandria database"}, "ground_state": {"method": "r²SCAN", "program": "dft", "energy_above_hull_meV_per_atom": 120, "magnetic_order": "none"}, "notes_on_the_results": {"notes": ["By Löwdin's projections, Ga's p orbital along the axis of Vzz holds 0.95 electrons, and the two across it 0.66 each on average. These counts move charge from anions to cations, so they compare only between sites with like neighbours, and to about 0.03 electron. In our tests such counts followed large changes of a gradient, but not always those of about 10%.", "At Hf and Te, a coarser mesh of k-points may change the gradient by up to a quarter, or by 0.04 × 10²¹ V/m² where it is small."]}, "run_times": {"this_property": ["r²SCAN single point with electric field gradients (6 atoms, 3,072 k-points): 20 s on 16 vCPUs (Intel Xeon).", "r²SCAN single point with electric field gradients (6 atoms, 1,440 k-points): 56 s on 4 vCPUs (Intel Xeon).", "r²SCAN single point (6 atoms, 648 k-points): 25 s on 4 vCPUs (Intel Xeon).", "Together these used 11 vCPU-minutes."]}}